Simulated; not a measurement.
{"formula": "Ba2CoRhGa6", "space_group": "R-3m", "property": "plasma frequency and Fermi velocity", "method": {"name": "r²SCAN", "program": "The DFT code and BoltzTraP2 26.3.1", "known_error": "In our tests on 28 metals, its plasma frequencies missed the measured ones by 13% in the median and were mostly too high, most of all in the magnets Fe and FeSn, at 1.7 and 2.6 times the measured."}, "notes": ["BoltzTraP2 interpolated the bands from 1051 irreducible k-points. The sums over the Fermi surface are at 300 K, without spin–orbit coupling. The plasma frequency is Drude's, unscreened. All electrons are taken to have one mean free path λ, which isn't calculated. Correlations that make electrons heavier are left out.", "These are the figures of the magnetic order that is given, and can change much with that order.", "The remaining notes are on the crystal's structure and ground state.", "r²SCAN puts the magnetic metals Cr, Fe and Co too low in energy beside many of their compounds, so one that has been made can seem unstable, most of all where that element is among its competing phases.", "r²SCAN can give a metal moments that are too large, or that the real one lacks, and can choose the wrong order."], "structure": {"cell": {"a": 6.459, "c": 17.547}, "sites": [["Ba", "6c", 0, 0, 0.2108], ["Co", "3a", 0, 0, 0], ["Rh", "3b", 0, 0, 0.5], ["Ga", "18h", 0.1429, 0.8571, 0.6107]], "relaxed_in": "r²SCAN", "starting_structure": "a calculated one from the Alexandria database"}, "values": {"plasma_frequency_eV": 1.98, "rms_fermi_velocity_1e5_m_per_s": 2.58, "resistivity_times_mean_free_path_1e-16_ohm_m2": 34.9, "lowest_plasma_frequency_eV": 1.93, "highest_plasma_frequency_eV": 2.06, "resistivity_times_mean_free_path_along_best_axis_1e-16_ohm_m2": 31.2, "resistivity_times_mean_free_path_along_worst_axis_1e-16_ohm_m2": 37.1}, "ground_state": {"method": "r²SCAN", "program": "dft", "energy_above_hull_meV_per_atom": 33, "magnetic_order": "antiferromagnetic"}, "notes_on_the_results": {"notes": ["The plasma frequency is 1.93 eV in the ab plane and 2.06 along c, with a root mean square of 1.98. On their own k-mesh, these sums have 0.47 states per eV and atom at the Fermi level.", "The resistivity times λ is 37.1 × 10⁻¹⁶ Ω m² in the ab plane and 31.2 along c, with a harmonic mean of 34.9."]}, "run_times": {"this_property": ["r²SCAN single point with band energies, 8 runs (20 atoms, 216 k-points, spin-polarised): from 58 s (bands at 144 k-points) to 2.9 min (bands at 525 k-points) on 16 vCPUs (AMD EPYC), summing to 16 min.", "BoltzTraP2, band interpolation and Boltzmann transport, 4 runs (20 atoms, 12 bands): from 4 s (63 irreducible k-points) to 7 s (1,051 irreducible k-points) on 4 vCPUs (Intel Xeon), summing to 21 s.", "Together these used 4.3 vCPU-hours."]}}